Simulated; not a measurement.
{"formula": "Sr2SnTe2S2", "space_group": "P2_1/m", "property": "electric field gradients and quadrupole couplings", "method": {"name": "r²SCAN+rVV10", "program": "dft", "known_error": "In our tests on 74 crystals, 83 quadrupole couplings of various elements lay typically 10% from the measured ones, and within 25% four times in five, though small ones can be far off."}, "notes": ["The gradients are for atoms at rest. Vzz is the tensor's principal value of largest size. A coupling is the size of eQVzz/h, for the isotope's tabulated quadrupole moment Q (Stone, IAEA, INDC(NDS)-0833, 2021). A site's number counts its element's sites in the structure's order.", "Spin–orbit coupling is left out, which can move the gradients at and beside Sn and Te. In our tests it moved some heavy elements' by next to nothing, and Bi's in Bi₂Se₃ by over half.", "The remaining notes are on the crystal's structure and ground state.", "Without spin–orbit coupling, a narrow gap in r²SCAN+rVV10 of a compound of Sb, Te, Hg or Tl can be too wide as well as too narrow."], "caution": "Some of these results are doubtful; see the notes after them.", "structure": {"cell": {"a": 7.359, "b": 6.994, "c": 8.563, "beta": 106.45}, "sites": [["Sr", "2e", 0.2117, 0.25, 0.0574], ["Sr", "2e", 0.1758, 0.25, 0.5411], ["Sn", "2e", 0.7519, 0.25, 0.1825], ["Te", "2e", 0.5975, 0.25, 0.4313], ["Te", "2e", 0.5726, 0.25, 0.8619], ["S", "4f", 0.012, 0.4976, 0.7614]], "relaxed_in": "r²SCAN+rVV10", "starting_structure": "a guess, made by putting other elements into a known structure and scaling its cell"}, "values": {"sites": {"Sr1": {"Vzz_1e21_V_per_m2": -3.04, "asymmetry": 0.44, "isotope": "87Sr", "quadrupole_coupling_size_MHz": 22.4, "highest_NQR_line_MHz": 3.68}, "Sr2": {"Vzz_1e21_V_per_m2": -3.71, "asymmetry": 0.99, "isotope": "87Sr", "quadrupole_coupling_size_MHz": 27.3, "highest_NQR_line_MHz": 4.17}, "Sn": {"Vzz_1e21_V_per_m2": 5.28, "asymmetry": 0.36}, "Te1": {"Vzz_1e21_V_per_m2": 55.4, "asymmetry": 0.22}, "Te2": {"Vzz_1e21_V_per_m2": 53.1, "asymmetry": 0.06}, "S": {"Vzz_1e21_V_per_m2": 10.7, "asymmetry": 0.18, "Vzz_axis": "towards a neighbouring Sn", "isotope": "33S", "quadrupole_coupling_size_MHz": 18.0, "highest_NQR_line_MHz": 9.02}}}, "ground_state": {"method": "r²SCAN+rVV10", "program": "dft", "energy_above_hull_meV_per_atom": 85, "magnetic_order": "none"}, "notes_on_the_results": {"notes": ["By Löwdin's projections, S's p orbital along the axis of Vzz holds 1.37 electrons, and the two across it 1.68 each on average. These counts move charge from anions to cations, so they compare only between sites with like neighbours, and to about 0.03 electron. In our tests such counts followed large changes of a gradient, but not always those of about 10%.", "Where the asymmetry is near 1, Vzz's sign and axis say little.", "The remaining notes are on the crystal's structure and ground state.", "The crystal's relaxation moved far from the starting structure."]}, "run_times": {"this_property": ["r²SCAN+rVV10 single point with electric field gradients (14 atoms, 96 k-points): 16 s on 16 vCPUs (AMD EPYC).", "r²SCAN+rVV10 single point (14 atoms, 96 k-points): 15 s on 16 vCPUs (AMD EPYC).", "Together these used 8.3 vCPU-minutes."]}}